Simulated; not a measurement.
{"formula": "Cr3Fe", "space_group": "P2/m", "property": "electric field gradients and quadrupole couplings", "method": {"name": "r²SCAN", "program": "dft", "known_error": "In our tests on 74 crystals, none a known magnet or with a U, 83 quadrupole couplings lay typically 10% from the measured ones, but small ones can be far off, and in four salts with nearly degenerate d orbitals Fe's Mössbauer splittings were mostly 1.6 to 3 times too large."}, "notes": ["The gradients are for atoms at rest. Vzz is the tensor's principal value of largest size. A coupling is the size of eQVzz/h, for the isotope's tabulated quadrupole moment Q (Stone, IAEA, INDC(NDS)-0833, 2021). A site's number counts its element's sites in the structure's order.", "The gradients are those of the magnetic state, whose order, uneven filling of the orbitals or slight distortion can give a site a gradient or an asymmetry that the structure's symmetry forbids. Where it makes a site's atoms differ, the largest is given. An NQR line leaves out the hyperfine field of that order, which would split it.", "The remaining notes are on the crystal's structure and ground state.", "r²SCAN puts the magnetic metals Cr, Fe and Co too low in energy beside many of their compounds, so one that has been made can seem unstable, most of all where that element is among its competing phases.", "r²SCAN can give a metal moments that are too large, or that the real one lacks, and can choose the wrong order."], "caution": "Some of these results are doubtful; see the notes after them.", "structure": {"cell": {"a": 2.507, "b": 4.119, "c": 4.843, "beta": 99.99}, "sites": [["Cr", "1a", 0, 0, 0], ["Cr", "2n", 0.2383, 0.5, 0.7463], ["Fe", "1g", 0.5, 0, 0.5]], "relaxed_in": "r²SCAN", "starting_structure": "a calculated one from the Alexandria database"}, "values": {"sites": {"Cr1": {"Vzz_1e21_V_per_m2": 0.87, "asymmetry": 0.78, "Vzz_axis": "at 20° to its shortest bond (to Cr)", "isotope": "53Cr", "quadrupole_coupling_size_MHz": 3.15, "highest_NQR_line_MHz": 1.73}, "Cr2": {"Vzz_1e21_V_per_m2": 0.69, "asymmetry": 0.25, "Vzz_axis": "at 50° to its shortest bond (to Cr)", "isotope": "53Cr", "quadrupole_coupling_size_MHz": 2.49, "highest_NQR_line_MHz": 1.26}, "Fe": {"Vzz_1e21_V_per_m2": -0.52, "asymmetry": 0.43}}}, "ground_state": {"method": "r²SCAN", "program": "dft", "energy_above_hull_meV_per_atom": 199, "magnetic_order": "antiferromagnetic"}, "notes_on_the_results": {"notes": ["By Löwdin's projections, Cr1's d orbitals hold 5.10 electrons, and dxy + dx²−y² − (dxz + dyz)/2 − dz² is 0.00, with z along the axis of Vzz; Cr2's d orbitals hold 5.11 electrons, and dxy + dx²−y² − (dxz + dyz)/2 − dz² is 0.00, with z along the axis of Vzz. These counts move charge from anions to cations, so they compare only between sites with like neighbours, and to about 0.03 electron. A positive imbalance makes Vzz more positive, but uneven p orbitals, which aren't counted, often outweigh it.", "At Fe, a coarser mesh of k-points may change the gradient by up to a quarter, or by 0.04 × 10²¹ V/m² where it is small.", "The remaining notes are on the crystal's structure and ground state.", "Another structure of this formula, one from Alexandria in space group Cmmm, lies 23 meV per atom below the crystal."]}, "run_times": {"this_property": ["r²SCAN single point with electric field gradients, 2 runs (8 atoms, spin-polarised): 44 s (1,936 k-points) and 4.1 min (3,840 k-points) on 16 vCPUs.", "r²SCAN single point (8 atoms, 864 k-points, spin-polarised): 54 s on 16 vCPUs (Intel Xeon).", "Together these used 91 vCPU-minutes."]}}